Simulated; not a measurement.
{"formula": "Hf4FeCo2", "space_group": "R-3m", "property": "plasma frequency and Fermi velocity", "method": {"name": "r²SCAN", "program": "The DFT code and BoltzTraP2 26.3.1", "known_error": "In our tests on 28 metals, its plasma frequencies missed the measured ones by 13% in the median and were mostly too high, most of all in the magnets Fe and FeSn, at 1.7 and 2.6 times the measured."}, "notes": ["BoltzTraP2 interpolated the bands from 4862 irreducible k-points. The sums over the Fermi surface are at 300 K, without spin–orbit coupling, averaged over magnetic domains. The plasma frequency is Drude's, unscreened. All electrons are taken to have one mean free path λ, which isn't calculated. Correlations that make electrons heavier are left out.", "These are the figures of the magnetic order that is given, and can change much with that order.", "The remaining notes are on the crystal's structure and ground state.", "r²SCAN puts the magnetic metals Cr, Fe and Co too low in energy beside many of their compounds, so one that has been made can seem unstable, most of all where that element is among its competing phases.", "r²SCAN can give a metal moments that are too large, or that the real one lacks, and can choose the wrong order."], "caution": "The crystal's structure or ground state is in some doubt; see the notes after the results.", "structure": {"cell": {"a": 4.409, "c": 21.41}, "sites": [["Hf", "6c", 0, 0, 0.1266], ["Hf", "6c", 0, 0, 0.3774], ["Fe", "3a", 0, 0, 0], ["Co", "6c", 0, 0, 0.2518]], "relaxed_in": "r²SCAN", "starting_structure": "a calculated one from the Alexandria database"}, "values": {"plasma_frequency_eV": 2.9, "rms_fermi_velocity_1e5_m_per_s": 3.14, "resistivity_times_mean_free_path_1e-16_ohm_m2": 20.1, "lowest_plasma_frequency_eV": 2.81, "highest_plasma_frequency_eV": 2.95, "resistivity_times_mean_free_path_along_best_axis_1e-16_ohm_m2": 19.7, "resistivity_times_mean_free_path_along_worst_axis_1e-16_ohm_m2": 21.0}, "ground_state": {"method": "r²SCAN", "program": "dft", "energy_above_hull_meV_per_atom": 143, "magnetic_order": "antiferromagnetic"}, "notes_on_the_results": {"notes": ["The plasma frequency is 2.95 eV in the ab plane and 2.81 along c, with a root mean square of 2.90. On their own k-mesh, these sums have 0.56 states per eV and atom at the Fermi level.", "The resistivity times λ is 19.7 × 10⁻¹⁶ Ω m² in the ab plane and 21.0 along c, with a harmonic mean of 20.1.", "The remaining notes are on the crystal's structure and ground state.", "In its magnetic order, a distortion strains the crystal by up to 0.3% and shifts atoms by up to 0.01 Å, which is averaged out in the structure that is given."]}, "run_times": {"this_property": ["r²SCAN single point with band energies, 23 runs (14 atoms, 432 k-points, spin-polarised): from 57 s (bands at 100 k-points) to 4.0 min (bands at 333 k-points) on 16 vCPUs, summing to 49 min.", "BoltzTraP2, band interpolation and Boltzmann transport, 4 runs (14 atoms, 14 bands): from 3 s (100 irreducible k-points) to 15 s (1,744 irreducible k-points) on 4 vCPUs (Intel Xeon), summing to 28 s.", "BoltzTraP2, band interpolation and Boltzmann transport (14 atoms, 14 bands, 4,862 irreducible k-points): 60 s on 32 vCPUs (Intel Xeon).", "Together these used 14 vCPU-hours."]}}